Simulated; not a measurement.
{"formula": "Ca2CoPdN", "space_group": "P4/mmm", "property": "band gap", "method": {"name": "HSE06, without phonons or spin–orbit coupling", "program": "dft", "known_error": "In our tests HSE06 left no gap in two magnets that are measured to have one of about 1 eV or more."}, "notes": ["The calculation keeps the crystal's symmetry, so it could miss a gap that needs orbitals or charges to order, or atoms to pair.", "The remaining notes are on the crystal's structure and ground state.", "r²SCAN can give a metal moments that are too large, or that the real one lacks, and can choose the wrong order.", "r²SCAN puts the magnetic metals Cr, Fe and Co too low in energy beside many of their compounds, so this crystal's energy above the hull may be too high."], "caution": "The crystal's structure or ground state is in some doubt; see the notes after the results.", "values": {"band_gap_eV": 0.0}, "structure": {"cell": {"a": 4.994, "c": 3.537}, "sites": [["Ca", "2e", 0, 0.5, 0.5], ["Co", "1a", 0, 0, 0], ["Pd", "1c", 0.5, 0.5, 0], ["N", "1b", 0, 0, 0.5]], "relaxed_in": "r²SCAN", "starting_structure": "a calculated one from the Alexandria database"}, "ground_state": {"method": "r²SCAN", "program": "dft", "energy_above_hull_meV_per_atom": 42, "band_gap_eV": 0.0, "magnetic_order": "antiferromagnetic"}, "notes_on_the_results": {"notes": ["The valence and conduction bands overlap, by at least 0.13 eV.", "The remaining notes are on the crystal's structure and ground state.", "The ground state's bands, in r²SCAN, touch or overlap only slightly, and that functional can close a real gap."]}, "run_times": {"this_property": ["HSE06 single point with band energies, 2 runs (10 atoms, 90 k-points, bands at 10 k-points, spin-polarised): 52 to 62 s each on 16 vCPUs (AMD EPYC).", "PBEsol+U single point, 2 runs (10 atoms, 3×3×3 k-mesh, spin-polarised): 7 to 8 s each on 4 vCPUs (AMD EPYC).", "PBEsol+U search for the lowest filling of the orbitals (10 atoms, 3×3×3 k-mesh, spin-polarised, light settings): 21 s on 4 vCPUs (AMD EPYC).", "Together these used 33 vCPU-minutes."]}}